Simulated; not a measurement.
{"formula": "CaC2", "space_group": "C2/m", "property": "dielectric response", "method": {"name": "r²SCAN perturbation theory, at 0 K", "program": "dft", "known_error": "In our tests against measurements, in r²SCAN, electronic permittivities of main-group and closed-shell compounds were typically 4% too high (65 crystals), and static ones under 20 were 4% off (85, mostly measured at room temperature)."}, "notes": ["The indices and the reflectance, at normal incidence, hold well below the gap and above the vibrations, and the polarisability is by Clausius and Mossotti's relation. A single permittivity is a mean over directions, and the single index and the reflectance follow from the mean electronic permittivity. The principal indices are listed lowest first, and the birefringence is their spread.", "Tensors have x along a and y in the plane of a and b, and a Born tensor is that of the atom at its site's listed position, with a row for each direction of the field. An element's sites are numbered in the structure's order.", "The listed frequencies are harmonic, at Γ and transverse, with each degenerate set given once. Stability away from Γ wasn't calculated.", "The remaining notes are on the crystal's structure and ground state.", "The gap in r²SCAN is typically 20 to 30% too narrow, by our tests."], "caution": "Some of these results are doubtful; see the notes after them.", "values": {"static_permittivity": 8.75, "electronic_permittivity": 3.67, "ionic_permittivity": 5.08, "refractive_index": 1.92, "principal_refractive_indices": [1.827, 1.947, 1.968], "birefringence": 0.141, "reflectance_below_the_gap": 0.099, "electronic_polarisability_Å3_per_formula_unit": 5.45, "static_permittivity_tensor": [[8.43, 0, 0.75], [0, 8.69, 0], [0.75, 0, 9.12]], "electronic_permittivity_tensor": [[3.86, 0, -0.02], [0, 3.34, 0], [-0.02, 0, 3.8]], "born_charges_e": [{"site": "Ca", "mean": 2.28, "tensor": [[2.26, 0, 0.01], [0, 2.28, 0], [0.08, 0, 2.31]]}, {"site": "C1", "mean": -1.15, "tensor": [[-1.18, 0, 0.11], [0, -1.12, 0], [-0.03, 0, -1.16]]}, {"site": "C2", "mean": -1.13, "tensor": [[-1.07, 0, -0.12], [0, -1.16, 0], [-0.05, 0, -1.15]]}], "infrared_active_frequencies_cm-1": [238, 242, 252, 264, 298, 332], "permittivity_that_each_adds": [0.59, 0.28, 1.93, 1.19, 1.08, 0.01], "other_optical_frequencies_cm-1": [95, 171, 204, 238, 272, 315, 350, 1921, 1931], "highest_polar_longitudinal_frequency_cm-1": 417}, "measured": ["Measured on CaC2 (I4/mmm): highest zone-centre phonon 1860 cm⁻¹ (powder).", "Measured on CaC2 (I4/mmm): highest zone-centre phonon 1864 cm⁻¹ (powder, Raman at room temperature).", "Measured on CaC2 (I4/mmm): highest zone-centre phonon 1858 cm⁻¹ (Raman).", "Measured on CaC2 (phase not stated): refractive index 1.75 (at 589 nm, tetragonal form).", "Measured on CaC2 (tetragonal, I4/mmm): refractive index 1.75 (at 589 nm, single value).", "Measured on CaC2 (I4/mmm): size of the birefringence 0.05 (at 589 nm).", "Measured on CaC2 (orthorhombic): size of the birefringence 0.05."], "structure": {"cell": {"a": 7.172, "b": 3.824, "c": 7.393, "beta": 107.03}, "sites": [["Ca", "4i", 0.2033, 0, 0.2465], ["C", "4i", 0.0792, 0, 0.5641], ["C", "4i", 0.4516, 0, 0.058]], "relaxed_in": "r²SCAN", "starting_structure": "a calculated one from the Materials Project"}, "ground_state": {"method": "r²SCAN", "program": "dft", "energy_above_hull_meV_per_atom": 90, "magnetic_order": "none"}, "notes_on_the_results": {"notes": ["The k-mesh may be coarse for the vibrations. It wasn't refined further, since a small error in their forces would change the static permittivity by under 4%.", "Of the 5.08 that the ions add to the mean permittivity, 1.93 comes from the vibration at 252 cm⁻¹ (kinetic energy 63% C and 37% Ca), 1.19 from that at 264 cm⁻¹ (73% C and 27% Ca) and 1.08 from that at 298 cm⁻¹ (68% C and 32% Ca). The lowest vibration that adds 0.1 or more is at 238 cm⁻¹ (90% C and 10% Ca), and adds 0.59. The polar vibrations' mean frequency, weighted by what each adds and taken over inverse squares, is 261 cm⁻¹.", "The lowest optical vibration's kinetic energy is 65% Ca and 35% C, and the highest one's 100% C.", "The structure's symmetry forbids piezoelectricity."]}, "run_times": {"this_property": ["r²SCAN DFPT Γ-point phonons, permittivity and Born charges with their ground state (6 atoms, 100 k-points, further k-points of its own for the field's response): 15 s on 16 vCPUs (Intel Xeon)."]}}